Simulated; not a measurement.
{"formula": "V2O5", "space_group": "Pmmn", "property": "point defect", "of": {"defect": "Ti on V's site"}, "method": {"name": "HSE06 supercell at one k-point, with the atoms relaxed from where r²SCAN+rVV10 left them after a search in PBEsol, and corrected for its size, with r²SCAN+rVV10's changes of energy in a larger supercell of 224 atoms", "program": "VASP 6.6.1, with our DFT code for the band gap and the permittivities, and pydefect 0.10.1 for the correction", "known_error": "Only two deep acceptors' levels were checked, which were 0.06 and 0.13 eV deeper than measured; those tests had no larger supercell and no relaxation in the hybrid."}, "notes": ["Charges from +3 to −1 were calculated, in a supercell of 112 atoms whose images lie 11.0 Å apart. There, at one mean-value k-point, away from Γ, VASP relaxed 29 defect structures with PBEsol, and then, with r²SCAN+rVV10, the best at each charge that the defect held. A relaxation stops, often at its first step in the second functional, once it is predicted to gain under 4 meV more in the first or 8 meV in the second, and that gain is counted. One that runs out of steps may have up to 50 meV left. The size correction (after Kumagai and Oba) uses a static permittivity of 5 to 27 by axis.", "Where Ti has a partly filled d or f shell, its levels are less sure, since its starting structures and spins come from semilocal functionals, and a hybrid too can misplace such a shell.", "This Ti has no valence electron left to give once the defect's charge is −1, so at +1 the further holes are on the host's atoms. Only the nearest neighbours are listed, so longer bonds may be left out.", "In such a compound of V, HSE06's gap may be too wide as well as too narrow, and the levels' depths err with it.", "The remaining notes are on the crystal's structure and ground state.", "A real form can lie above another if it is made at high pressure or temperature. DFT can also misrank two forms, as r²SCAN puts rutile above anatase, and hcp Co above bcc.", "In our tests on thirteen oxides of pentavalent V, the gap in r²SCAN was from 13% narrower than the measured one to 30% wider, and more often wider."], "caution": "Some of these results are doubtful; see the notes after them.", "structure": {"origin_choice": 2, "cell": {"a": 3.535, "b": 11.564, "c": 4.222}, "sites": [["V", "4e", 0.25, 0.1018, 0.1118], ["O", "2a", 0.25, 0.25, 1.0064], ["O", "4e", 0.25, 0.1032, 0.4852], ["O", "4e", 0.25, 0.5687, 0.9962]], "relaxed_in": "r²SCAN+rVV10", "starting_structure": "a calculated one from the Materials Project"}, "values": {"host_band_gap_eV": 3.37, "stable_charges": [2, 1, -1], "transition_levels": [{"charges": "+2/+1", "above_valence_band_eV": 1.43, "below_conduction_band_eV": 1.94}, {"charges": "+1/-1", "above_valence_band_eV": 1.71, "below_conduction_band_eV": 1.67}]}, "ground_state": {"method": "r²SCAN+rVV10", "program": "our DFT code", "energy_above_hull_meV_per_atom": 13, "magnetic_order": "none"}, "notes_on_the_results": {"notes": ["VASP then relaxed the perfect cell and five of the defect's structures in HSE06, on the same lattice but without dispersion forces. The perfect cell's atoms moved by up to 0.03 Å, which gained 0.65 eV, and the defect's structures were given the same moves beforehand. The valence-band top is the perfect cell's highest level, moved by r²SCAN's step from its k-point to the true top. The gap of 3.37 eV is HSE06's by our DFT code on r²SCAN's structure, plus the 0.11 eV by which relaxing widened it at the cell's k-point.", "With r²SCAN+rVV10, VASP also relaxed the states that are stable or nearly so in a larger supercell, of 224 atoms whose images lie 14.3 Å apart, and corrected them likewise. That changed their energies by +0.02 eV at +2, 0.00 eV at +1, −0.01 eV at 0 and +0.03 eV at −1. HSE06 wasn't run in that cell, and its energies at those charges are given the same changes.", "As the Fermi level rises through the gap, the defect's charge goes from +2 to +1, then −1. (+2/+1) lies 1.43 eV above the valence-band top and 1.94 eV below the conduction-band bottom. (+1/−1) lies 1.71 eV above the valence-band top and 1.67 eV below the conduction-band bottom. It takes more than one electron at once (negative U), and there the charge 0 lies 0.29 eV higher.", "Counting from the valence-band top, the study from r²SCAN+rVV10's energies, in HSE06's gap of 3.26 eV on r²SCAN's structure, has (+2/+1) at 1.25 eV; (+1/−1) at 1.53 eV.", "At a charge of −1, it has 4 O at 1.65 to 1.95 Å, where V had 4 O at 1.55 to 1.86 Å. At a charge of +1, it has 6 O at 1.86 to 1.97 Å, where V had 5 O at 1.55 to 2.03 Å, and lies 0.7 Å off the site, and one O atom has moved 1.1 Å off its site, and two O have formed a bond of 1.42 Å. At a charge of +2, with one unpaired electron and 90% of the atoms' spin on two O, it has 6 O at 1.85 to 2.06 Å, where V had 5 O at 1.55 to 2.03 Å, and lies 0.9 Å off the site, and one O atom has moved 1.2 Å off its site, and two O have formed a bond of 1.31 Å.", "At a charge of +3 it can rearrange, but the best such structure that was found misses being stable by 0.70 eV where it comes nearest: it has 2 O at 1.64 to 1.95 Å, where V had 4 O at 1.55 to 1.86 Å (of which 2 O are now 2.12 to 2.68 Å away), and lies 1.3 Å off the site, and one O atom has moved 2.3 Å towards the defect's site, and two O have formed a bond of 1.39 Å.", "The defect's own relaxation in HSE06 gained 0.25 eV at +3, 0.06 eV at +2, 0.02 eV at +1, 0.05 eV at 0 and 0.01 eV at −1.", "The following capture's numbers are only for information, and aren't settled, since one of its two states isn't counted as stable. At a charge of 0 the defect can capture an electron from the conduction-band bottom, which frees 1.96 eV. The atoms then move, by 3.4 amu^½ Å in mass-weighted distance, and give 1.62 eV to phonons, so the emission peaks at 0.34 eV. Of that relaxation, 0.25 eV is the correction for the cell's size, mostly for the ions' polarisation beyond it. The motion and its forces are only those within the cell. By the forces that set off that motion, the phonons' mean energy is 73 meV, and so the Huang–Rhys factor is 22. That makes the band 0.81 eV wide at half its height in the cold, and 0.86 eV at 300 K. The two states' parabolas cross 0.02 eV up, which is the classical barrier to capture without light. Any error in HSE06's gap passes into these energies. This capture is at the level (0/−1), 1.41 eV above the valence-band top and 1.96 eV below the conduction-band bottom. That isn't among the levels above, since the state at a charge of 0 misses being stable by 0.29 eV where it comes nearest. In that state, with one unpaired electron and 75% of the atoms' spin on one O, it has 5 O at 1.79 to 2.04 Å, where V had 5 O at 1.55 to 2.03 Å.", "The remaining notes are on the crystal's structure and ground state.", "The crystal's relaxation moved far from the starting structure.", "The crystal lies 13 meV per atom above another structure of this formula, one from our own calculations in space group P4/n."]}, "run_times": {"this_property": ["Our DFT code, r²SCAN single point, 2 runs (14 atoms): 8 s (48 k-points) and 14 s (224 k-points) on 4 vCPUs (AMD EPYC).", "Our DFT code, r²SCAN single point with band energies (14 atoms, 48 k-points, bands at 97 k-points): 6 s on 16 vCPUs (AMD EPYC).", "Our DFT code, r²SCAN single point with band energies, 3 runs (14 atoms): from 8 s (48 k-points, bands at 8 k-points) to 13 s (120 k-points, bands at 4 k-points) on 4 vCPUs (AMD EPYC), summing to 31 s.", "Our DFT code, HSE06 single point with band energies (14 atoms, 64 k-points, bands at 3 k-points): 50 s on 16 vCPUs (AMD EPYC).", "Our DFT code, r²SCAN DFPT Γ-point phonons, permittivity and Born charges with their ground state (14 atoms, 100 k-points, further k-points of its own for the field's response): 26 s on 16 vCPUs (AMD EPYC).", "pydefect, finite-size charge corrections, 40 runs: 2 to 4 s each on 4 vCPUs, summing to 2.0 min.", "Its runs, timed or not, include those on the perfect crystal, and the semilocal search for the defect's structures."]}}